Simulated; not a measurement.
{"formula": "K3Cm(AsO4)2", "space_group": "P2_1/m", "property": "refractive index and optical absorption", "method": {"name": "r²SCAN by independent particles, moved to HSE06's gap, without excitons, local fields, phonons or spin–orbit coupling", "program": "dft", "known_error": "We have no test on magnets, and in our tests on 54 other crystals with direct gaps over 1.2 eV, it missed the refractive index measured below the gap by 3% on average."}, "notes": ["In a magnet one shift for all transitions is crude, and those within an ion's own shell, which colour many such crystals, are missing. If p, d or f levels of Cm form a band edge, spin–orbit coupling mixes them, which can brighten a weak or forbidden transition, though not one that parity forbids, and can shrink the spread between polarisations. r²SCAN misplaces the f levels of Cm, so the transitions from or to them are unreliable.", "Spin–orbit coupling, which is left out, narrows the band gap by an estimated 0.61 eV, and may move the onsets by as much.", "The onsets share the error of HSE06's gap. We have no test on such magnets, and in our tests on four magnetic dioxides of actinides HSE06 missed the measured gap by 0.3 eV on average.", "The remaining notes are on the crystal's structure and ground state.", "Nearly all the compounds of Cm from which the hull is built are copies of like elements' compounds, so a missing competing phase is likelier than usual.", "The gap in r²SCAN is typically 20 to 30% too narrow, by our tests.", "With spin–orbit coupling a gap in r²SCAN is usually too narrow, so it needn't be nearer the real one than the gap without.", "r²SCAN can choose the wrong magnetic order, or give one to a crystal that really has none."], "caution": "The crystal's structure or ground state is in some doubt; see the notes after the results.", "values": {"refractive_index_at_long_wavelengths": 1.7, "electronic_permittivity": 2.9, "refractive_index_at_589_nm": 1.72, "refractive_index_at_589_nm_by_polarisation": {"along b": 1.72, "at 7° from a": 1.72, "nearly perpendicular to the ab plane": 1.73}, "birefringence_at_long_wavelengths": 0.012, "birefringence_at_589_nm": 0.012, "abbe_number": 55, "onset_of_direct_absorption_at_1_per_μm_eV": 5.98, "onset_above_band_gap_eV": 0.38, "onset_of_direct_absorption_at_10_per_μm_eV": 6.94, "direct_absorption_at_589_nm_per_μm": 0, "efficiency_of_an_ideal_solar_cell_0.5_μm_thick_by_direct_absorption_percent": 0.0}, "structure": {"cell": {"a": 7.557, "b": 5.883, "c": 9.827, "beta": 91.18}, "sites": [["K", "2e", 0.0069, 0.25, 0.1931], ["K", "2e", 0.3055, 0.25, 0.9166], ["K", "2e", 0.8647, 0.25, 0.5895], ["Cm", "2e", 0.5082, 0.25, 0.2882], ["As", "2e", 0.3106, 0.25, 0.5735], ["As", "2e", 0.7402, 0.25, 0.9139], ["O", "2e", 0.2085, 0.25, 0.4183], ["O", "2e", 0.5286, 0.25, 0.5395], ["O", "2e", 0.6795, 0.25, 0.0788], ["O", "2e", 0.9595, 0.25, 0.8974], ["O", "4f", 0.2537, 0.0169, 0.6639], ["O", "4f", 0.3466, 0.5157, 0.1629]], "relaxed_in": "r²SCAN", "starting_structure": "a guess, made by putting other elements into another crystal's structure, with its cell estimated from like compounds, by learned potentials and a fit to DFT's volumes"}, "ground_state": {"method": "r²SCAN", "program": "dft", "energy_above_hull_meV_per_atom": 0, "magnetic_order": "antiferromagnetic", "kind_of_order_is_decided_in_this_method": false}, "notes_on_the_results": {"notes": ["Every transition is moved up by 1.48 eV, which makes the least direct gap 5.60 eV, as in HSE06. That is also its band gap.", "The transition across r²SCAN's least direct gap, at Γ, is weak: its Kane energy 2|p|²/m is 0.26 eV, as a mean over polarisations. The first transition at that point whose mean Kane energy is 1 eV or more lies 1.39 eV higher.", "Direct absorption that is under 1 per μm, but can still matter in a thick piece, begins at the least direct gap of 5.60 eV.", "Some polarisation reaches 1 per μm at 5.77 eV, and at 6.11 eV all of them do, a spread of 0.34 eV. The first polarisation lies along b and the last at 10° from a, 90° apart.", "Up to 13 eV, the mean ε₂, smoothed by 0.1 eV, has peaks of 3.1 at 9.3 eV and 2.9 at 12.0 eV.", "The remaining notes are on the crystal's structure and ground state.", "The magnetic order is undecided, since the lowest states are too close to rank with confidence.", "The gap depends on the order: in r²SCAN and on the same k-points, another state, with a net moment of 7.0 μB per formula unit, has a gap that is 0.11 eV narrower."]}, "run_times": {"this_property": ["HSE06 single point with band energies (28 atoms, 18 k-points, bands at 6 k-points, spin-polarised): 8.8 min on 16 vCPUs (Intel Xeon).", "r²SCAN single point with independent-particle optics, 2 runs (28 atoms, 90 k-points, spin-polarised): 2.5 min (1 k-point for the optics, 75 empty bands) and 39 min (114 empty bands, k·p interpolation between the k-points) on 16 vCPUs (Intel Xeon).", "Together these used 14 vCPU-hours."]}}